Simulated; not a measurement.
{"formula": "NaPuGe2Br8", "space_group": "P2/m", "property": "band gap", "method": {"name": "HSE06, without phonons or spin–orbit coupling", "program": "our DFT code", "known_error": "We have no test on such magnets, and in our tests on four magnetic dioxides of actinides HSE06 missed the measured gap by 0.3 eV on average."}, "notes": ["The least direct gap is taken within one spin.", "Spin–orbit coupling, which is left out, splits a partly filled f shell, and may change this gap markedly.", "Coordinates of k are in the reciprocal axes of the conventional cell.", "The remaining notes are on the crystal's structure and ground state.", "A partly filled 5f shell has several states in r²SCAN, and a calculation can end in one that is up to 0.1 eV per atom above the lowest, with another gap and another ranking of the magnetic orders.", "r²SCAN puts the filled 5f levels of plutonium too high and the empty ones too low, so the real gap may be much wider than r²SCAN's, as it was by 1.5 to 2 eV in our tests of three dioxides.", "r²SCAN+rVV10 can choose the wrong magnetic order, or give one to a crystal that really has none."], "caution": "The crystal's structure or ground state is in some doubt; see the notes after the results.", "values": {"band_gap_eV": 2.72, "gap_type": "indirect, but nearly direct", "valence_top_at": "zone-boundary point k = (0.5, 0.5, 0)", "conduction_bottom_at": "zone-boundary point k = (0, 0.5, 0.5)", "least_direct_gap_eV": 2.73, "least_direct_gap_at": "zone-boundary point k = (0.5, 0.5, 0)", "band_gap_with_spin_orbit_eV": null}, "structure": {"cell": {"a": 6.486, "b": 8.265, "c": 6.914, "beta": 90.59}, "sites": [["Na", "1a", 0, 0, 0], ["Pu", "1b", 0, 0.5, 0], ["Ge", "2l", 0.5, 0.2362, 0.5], ["Br", "2m", 0.2626, 0, 0.6443], ["Br", "2n", 0.246, 0.5, 0.6584], ["Br", "4o", 0.2579, 0.2505, 0.161]], "relaxed_in": "r²SCAN+rVV10", "starting_structure": "a calculated one from the Alexandria database"}, "ground_state": {"method": "r²SCAN+rVV10", "program": "our DFT code", "energy_above_hull_meV_per_atom": 46, "band_gap_eV": 1.06, "band_gap_with_spin_orbit_eV": 0.85, "magnetic_order": "ferromagnetic", "kind_of_order_is_decided_in_this_method": false}, "repeats": [{"of": "relaxation and ground state", "report": ["Where the record gives no value, any figure that this repeat has for it isn't a value either.", "VASP relaxed NaPuGe₂Br₈ again in r²SCAN+rVV10, from our DFT code's structure but with its own starting spins, with VASP's own PAW files and energies of the elements. Our DFT code's values are in brackets.", "It has space group P2/m, with a = 6.484 Å (6.486 Å), b = 8.267 Å (8.265 Å), c = 6.914 Å (6.914 Å), β = 90.57° (90.59°), and no atom shifted by more than 0.005 Å within the cell.", "Formation energy: −1.180 eV per atom (−1.181).", "Volume: 30.88 Å³ per atom (30.88).", "Gap in HSE06: 2.87 eV (2.72).", "Gap in r²SCAN+rVV10: 1.06 eV (1.06).", "Net moment: 5.00 μB per formula unit (5.00).", "Largest site moment: 4.78 μB (4.80).", "Magnetism: undecided, since the lowest states are too close to rank with confidence. One has opposed spins and no net moment, and the results here are for another, which is ferromagnetic, with a net moment of 5.00 μB per formula unit (μ₀M = 0.157 T). The moments within atomic spheres, whose radii are about 0.4 of each atom's shortest bond and so grow with it, are Pu 4.78 μB.", "No state is clearly lower than this one, of those found from eight collinear starts. On the structure relaxed from parallel spins, rougher runs with fewer k-points give the states these energies in meV per Pu, by the share of Pu–Pu pairs that are opposed: all at 6.48 Å, none at 6.91 Å and all at 8.27 Å, −5.3; all at 6.48 Å, none at 6.91 Å and none at 8.27 Å, −1.1; none at 6.48 Å, all at 6.91 Å and none at 8.27 Å, −0.9; all at 6.48 Å, all at 6.91 Å and none at 8.27 Å, −0.6; parallel, 0. With each relaxed and with the full k-points, the best other state lies 3.6 meV per Pu lower. That is within these runs' error, and here parallel spins are shown. The list leaves out further states, from −0.4 up.", "For the gap, VASP ran HSE06 on a coarse k-mesh. Its gap is corrected by the change in our DFT code's from that mesh to the ground state's, which is under 0.01 eV."], "run_times": {"this_calculation": ["The learned potential PET-OMat, finite-difference Hessian to precondition DFT's relaxation, 2 runs: 11 s (24 atoms) and 13 s (12 atoms) on 4 vCPUs (Intel Xeon).", "Our DFT code, HSE06 single point with band energies (12 atoms, 8 k-points, bands at 2 k-points, spin-polarised): 3.2 min on 16 vCPUs (Intel Xeon)."]}}], "notes_on_the_results": {"notes": ["Both edges belong to the majority spin.", "HSE06 with spin–orbit coupling isn't set up here for magnets. The change that the coupling makes in r²SCAN+rVV10 would leave a gap of 2.51 eV, but what it does to this partly filled shell there needn't hold in HSE06.", "The remaining notes are on the crystal's structure and ground state.", "The ground state's moments on plutonium are the spins alone, without the orbital moments that spin–orbit coupling brings. The real moments on plutonium, and their order, may be quite different, or they may vanish.", "The magnetic order is undecided, since the lowest states are too close to rank with confidence."]}, "run_times": {"this_property": ["Our DFT code, HSE06 single point with band energies, 2 runs (12 atoms, 24 k-points, bands at 4 k-points, spin-polarised): 6.3 to 9.4 min each on 16 vCPUs (Intel Xeon).", "Our DFT code, PBEsol+U single point, 2 runs (12 atoms, 8 k-points, spin-polarised): 17 to 44 s each on 4 vCPUs (Intel Xeon).", "Our DFT code, PBEsol+U search for the lowest filling of the orbitals (12 atoms, 8 k-points, spin-polarised, light settings): 2.6 min on 4 vCPUs (Intel Xeon).", "Together these used 4.4 vCPU-hours."]}}